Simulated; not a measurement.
{"formula": "RuRh2Pt6", "space_group": "C2/m", "property": "electric field gradients and quadrupole couplings", "method": {"name": "r²SCAN", "program": "dft", "known_error": "These runs use the DFT code's usual PAW data, as the ground state did."}, "notes": ["The gradients are for atoms at rest. Vzz is the tensor's principal value of largest size. A coupling is the size of eQVzz/h, for the isotope's tabulated quadrupole moment Q (Stone, IAEA, INDC(NDS)-0833, 2021). A site's number counts its element's sites in the structure's order.", "Spin–orbit coupling is left out, which can move the gradients at and beside Pt. In our tests it moved some heavy elements' by next to nothing, and Bi's in Bi₂Se₃ by over half.", "The gradients are those of the magnetic state, whose order, uneven filling of the orbitals or slight distortion can give a site a gradient or an asymmetry that the structure's symmetry forbids. Where it makes a site's atoms differ, the largest is given. An NQR line leaves out the hyperfine field of that order, which would split it.", "The remaining notes are on the crystal's structure and ground state.", "The magnetic orders were compared without spin–orbit coupling, which is strong on Ru, and can change which is lowest.", "r²SCAN can give a metal moments that are too large, or that the real one lacks, and can choose the wrong order."], "caution": "Some of these results are doubtful; see the notes after them.", "values": {"sites": {"Ru": {"Vzz_1e21_V_per_m2": 1.02, "asymmetry": 0.92, "isotope": "101Ru", "quadrupole_coupling_size_MHz": 11.3, "highest_NQR_line_MHz": 3.03}, "Rh": {"Vzz_1e21_V_per_m2": 1.39, "asymmetry": 0.49}, "Pt1": {"Vzz_1e21_V_per_m2": -1.73, "asymmetry": 0.98}, "Pt2": {"Vzz_1e21_V_per_m2": -1.41, "asymmetry": 0.69, "Vzz_axis": "at 51° to its shortest bond (to Pt)"}, "Pt3": {"Vzz_1e21_V_per_m2": -2.88, "asymmetry": 0.58, "Vzz_axis": "at 65° to its shortest bond (to Rh)"}}}, "structure": {"cell": {"a": 8.72, "b": 3.895, "c": 8.259, "beta": 108.53}, "sites": [["Ru", "2a", 0, 0, 0], ["Rh", "4i", 0.3341, 0, 0.4471], ["Pt", "4i", 0.001, 0, 0.3341], ["Pt", "4i", 0.3336, 0, 0.1103], ["Pt", "4i", 0.3343, 0, 0.7767]], "relaxed_in": "r²SCAN", "starting_structure": "a calculated one from the Alexandria database"}, "ground_state": {"method": "r²SCAN", "program": "dft", "energy_above_hull_meV_per_atom": 24, "magnetic_order": "antiferromagnetic"}, "notes_on_the_results": {"notes": ["At Pt2, a coarser mesh of k-points changes the gradient by 6%.", "By Löwdin's projections in the DFT code, Pt1's d orbitals hold 8.89 electrons, and dxy + dx²−y² − (dxz + dyz)/2 − dz² is −0.03, with z along the axis of Vzz; Pt2's d orbitals hold 8.89 electrons, and dxy + dx²−y² − (dxz + dyz)/2 − dz² is −0.03, with z along the axis of Vzz; Pt3's d orbitals hold 8.90 electrons, and dxy + dx²−y² − (dxz + dyz)/2 − dz² is −0.03, with z along the axis of Vzz. These counts move charge from anions to cations, so they compare only between sites with like neighbours, and to about 0.03 electron. A positive imbalance makes Vzz more positive, but uneven p orbitals, which aren't counted, often outweigh it.", "The gradient at Pt1, Pt2 and Pt3 is what is left of large parts that cancel.", "At Ru and Rh, a coarser mesh of k-points may change the gradient by up to a quarter, or by 0.04 × 10²¹ V/m² where it is small.", "We haven't compared a gradient at Pt1, Pt2 and Pt3 with measurement, so the known error doesn't cover it.", "Where the asymmetry is near 1, Vzz's sign and axis say little.", "The remaining notes are on the crystal's structure and ground state.", "Spin–orbit coupling takes the ground state's largest spin moment from 1.14 to 0.68 μB."]}, "run_times": {"this_property": ["r²SCAN single point with electric field gradients (18 atoms, 704 k-points, spin-polarised): 7.8 min on 16 vCPUs (Intel Xeon).", "r²SCAN single point with electric field gradients on a coarser k-mesh as a check (18 atoms, 336 k-points, spin-polarised): 2.2 min on 16 vCPUs (Intel Xeon).", "r²SCAN single point (18 atoms, 360 k-points, spin-polarised): 2.2 min on 16 vCPUs (AMD EPYC).", "Together these used 3.2 vCPU-hours."]}}